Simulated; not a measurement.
{"material": "amorphous SiO₂/largely crystalline HfO₂ with an oxide layer of 75% Rb and 25% Ga", "family": "dipole layers between amorphous silica and largely crystalline hafnia", "design": {"dopant": "Ga", "codopant": "Rb", "share": 75}, "added_cations_1e14_per_cm2": {"Ga": 1.81, "Rb": 5.44}, "method": "Learned potentials made this structure. NEP89 quenched the two films, and PET-MAD relaxed them, and then, with every mass set to 25 u, melted the middle of the stack at 5000 K, held it at 3200 K for 4.5 ps, cooled it to 1400 K in 9 ps and then to 100 K, and relaxed it. r²SCAN at 500 eV (PAW, Γ point, dipole correction) then relaxed it for up to 12 steps, towards 0.12 eV/Å. Atoms tagged 0 stayed where the potentials put them, and those tagged 2 moved as one body. The undoped stacks' and crystalline oxides' values were calculated beforehand in the DFT code, with the same PAW files. A threshold shift is the vacuum step of a blank, which is the same stack with a layer of HfO₂, less this stack's.", "check_against_measurements": "This method missed its check: for six elements, differences between mean shifts were 0.32 V off, where 0.25 was allowed and predicting no change gives 0.44. That supports a large change's direction, and not its size. The other quantities are unchecked. No measured shift was compared for Ga. No measured shift was compared for Rb.", "limits": "There is no silicon channel, gate metal or fixed charge, and the layer was put at the interface by hand. The potentials have no explicit long-range electrostatics. PET-MAD's energies favour large dipoles more than r²SCAN's do, so it probably exaggerates differences between layers. The slab's free faces can set its gap. The melt's height is fixed by an assumed volume for each oxide, which the added thickness mostly repeats.", "note": "This is one small glass. Its step scatters from glass to glass by 0.6 to 1.2 V, depending on the layer, so only the mean of many is a prediction. A state's shares are as the DFT code divides it among the atoms, and another division would give other shares.", "zero_of_the_shifts": "The blank only adds HfO₂ to HfO₂, which should shift nothing, yet its vacuum step lies 0.26 ± 0.05 V from that of the stack with no layer, for an unknown cause. So the zero of these shifts is unsure by about that much, and those from the blank were mostly more negative than the measured ones.", "threshold_shift_of_all_cells_V": {"mean": -1.394, "standard_error": 0.114, "cells": 125, "mean_from_the_stack_with_no_layer": -1.127}, "r2SCAN": {"vacuum_step_hafnia_less_silica_eV": 0.122, "slab_gap_eV": 3.323, "highest_filled_state_shares": {"O": 0.91, "Si": 0.0, "Hf": 0.05, "Rb": 0.04, "Ga": 0.0}, "lowest_empty_state_shares": {"O": 0.53, "Si": 0.06, "Hf": 0.06, "Rb": 0.24, "Ga": 0.11}, "threshold_shift_V": -1.976, "largest_force_left_eV_per_angstrom": 0.093, "dopants": {"Ga": {"effective_coordination_number": 3.44, "oxygen_bond_angstrom": 1.803, "share_of_its_oxygens_on_Si": 0.43, "share_of_its_oxygens_on_Hf": 0.43}, "Rb": {"effective_coordination_number": 4.81, "oxygen_bond_angstrom": 2.866, "share_of_its_oxygens_on_Si": 0.32, "share_of_its_oxygens_on_Hf": 0.64}}, "Si_O_Si_bridges": 47, "oxygens_on_one_Si": 3, "O_O_bonds": 0}, "structure_from_the_learned_potentials": {"cell_angstrom": [10.5, 10.5, 29.0], "elements": "O O O O O O O O O O Si O O Si O Si O Si Si Si O O Si O Si Si O O O O O O O O O Si Si Si Si O O O O Si Si Si Si O O O O O O Si O Si Si Si O Si Si O O O Si O O O O O O O Hf O O Hf O O O Hf Hf O Hf O Hf Hf Hf Hf O Hf O O Hf O O O Hf Hf Hf O O O O O O O O O O O O Hf Hf O Hf Hf O O O Hf O O Hf O O O O O Hf O O O O O O Hf O O Hf O O O O Hf O O O O Rb O Ga Rb Ga Rb Rb Rb Rb O", "tags": "00000010100110011001011100111000000101111111001101010010101110101011111111121122221111221121212211222221111222121122121111112121212212212211222211111111111111", "positions_angstrom": [[5.554, 1.892, 6.177], [6.562, 4.452, 5.669], [10.26, 9.547, 7.614], [0.335, 1.472, 8.733], [4.855, 10.169, 7.542], [3.696, 0.195, 5.201], [9.615, 4.436, 11.638], [0.95, 10.071, 5.288], [1.433, 8.593, 12.493], [6.982, 8.707, 7.642], [5.445, 3.518, 6.471], [3.516, 7.635, 13.324], [4.812, 1.366, 11.254], [2.313, 3.588, 6.105], [0.058, 5.784, 7.88], [3.541, 7.111, 9.534], [2.327, 5.706, 12.22], [0.138, 5.9, 6.266], [1.889, 1.726, 8.337], [4.415, 8.196, 12.147], [4.656, 7.613, 8.447], [2.025, 7.083, 8.961], [1.842, 7.037, 13.148], [8.055, 3.731, 9.518], [2.177, 0.62, 5.661], [10.296, 10.442, 8.943], [7.31, 3.112, 11.992], [2.166, 0.658, 11.908], [9.34, 1.966, 11.078], [8.821, 9.131, 5.584], [3.919, 3.954, 6.013], [5.776, 3.847, 8.061], [0.394, 7.495, 5.916], [2.238, 0.575, 7.269], [6.264, 9.827, 5.401], [5.749, 0.009, 11.272], [7.304, 8.705, 6.029], [3.201, 1.677, 11.105], [0.774, 6.075, 9.273], [0.125, 6.538, 12.997], [8.864, 10.367, 9.702], [6.464, 5.59, 10.159], [3.571, 8.182, 10.751], [2.666, 4.786, 10.95], [7.601, 5.665, 6.111], [6.919, 4.729, 8.865], [8.823, 0.454, 11.22], [4.969, 9.705, 12.464], [7.612, 5.646, 7.734], [3.817, 5.588, 10.098], [9.173, 5.46, 5.665], [9.989, 10.295, 12.183], [2.057, 3.175, 7.652], [10.387, 9.056, 6.072], [0.865, 9.786, 10.038], [5.102, 0.3, 6.057], [6.576, 6.082, 11.708], [5.566, 8.991, 8.407], [1.393, 4.711, 9.945], [1.035, 9.905, 11.655], [8.554, 3.367, 11.028], [7.103, 7.134, 5.574], [5.821, 7.482, 11.839], [1.957, 2.213, 5.239], [9.687, 6.061, 11.783], [1.336, 4.87, 5.755], [5.789, 9.676, 9.884], [8.127, 6.452, 12.075], [5.828, 5.166, 12.82], [10.212, 6.672, 10.354], [2.908, 1.571, 9.546], [7.292, 0.27, 11.771], [4.762, 2.959, 18.571], [1.316, 8.658, 16.37], [8.214, 6.966, 20.173], [1.253, 7.238, 22.267], [9.889, 6.934, 18.17], [2.634, 6.729, 17.85], [8.252, 5.872, 23.743], [10.003, 4.573, 23.372], [4.755, 1.988, 22.27], [4.755, 5.869, 23.739], [10.04, 5.528, 19.635], [6.511, 1.686, 18.105], [1.258, 2.881, 18.14], [8.241, 8.235, 18.624], [6.501, 9.821, 23.369], [6.506, 4.576, 23.37], [9.801, 1.65, 18.137], [6.52, 0.342, 19.651], [6.501, 8.349, 21.977], [3.032, 9.26, 18.298], [1.252, 1.987, 22.271], [1.256, 6.952, 20.085], [1.252, 8.678, 23.792], [8.251, 0.62, 23.746], [4.871, 8.3, 18.323], [9.988, 0.356, 19.664], [10.001, 9.823, 23.37], [3.004, 3.098, 21.985], [10.003, 3.099, 21.983], [8.25, 8.678, 23.789], [4.756, 3.429, 23.796], [3.186, 1.563, 18.162], [1.175, 9.704, 19.864], [4.695, 6.974, 19.932], [4.463, 8.096, 16.292], [4.749, 0.619, 23.742], [10.003, 8.348, 21.98], [3.003, 8.35, 21.98], [1.238, 1.696, 20.006], [8.252, 7.237, 22.264], [2.933, 5.559, 19.525], [9.839, 9.44, 18.104], [4.752, 7.237, 22.265], [3.004, 4.573, 23.372], [8.215, 1.752, 20.159], [1.254, 5.868, 23.74], [4.732, 4.457, 19.929], [6.475, 5.58, 19.638], [1.257, 4.437, 19.717], [3.123, 4.08, 17.991], [1.13, 8.285, 18.377], [6.616, 6.918, 18.104], [8.254, 3.43, 23.796], [9.886, 4.152, 18.025], [10.0, 5.82, 21.784], [4.812, 1.743, 20.171], [8.253, 1.986, 22.271], [8.231, 4.461, 19.947], [1.252, 3.426, 23.799], [2.995, 0.571, 21.785], [6.485, 4.164, 18.06], [3.003, 5.822, 21.785], [9.998, 0.57, 21.786], [2.991, 0.26, 19.681], [4.752, 8.677, 23.793], [6.5, 0.571, 21.785], [8.231, 2.998, 18.56], [4.848, 9.736, 19.859], [1.25, 0.618, 23.744], [6.504, 5.821, 21.782], [6.506, 3.1, 21.982], [3.001, 9.824, 23.37], [1.225, 2.468, 16.279], [3.047, 3.277, 11.511], [1.924, 6.523, 14.735], [6.604, 9.436, 18.006], [9.999, 5.722, 15.686], [5.167, 2.555, 14.375], [2.73, 7.531, 16.061], [2.975, 0.365, 15.715], [5.928, 3.36, 13.057], [5.6, 5.596, 15.706], [6.245, 0.075, 15.23], [2.551, 3.757, 14.402], [10.123, 0.289, 15.71], [8.216, 9.703, 20.02]]}, "structure_after_r2SCAN": {"cell_angstrom": [10.5, 10.5, 29.0], "elements": "O O O O O O O O O O Si O O Si O Si O Si Si Si O O Si O Si Si O O O O O O O O O Si Si Si Si O O O O Si Si Si Si O O O O O O Si O Si Si Si O Si Si O O O Si O O O O O O O Hf O O Hf O O O Hf Hf O Hf O Hf Hf Hf Hf O Hf O O Hf O O O Hf Hf Hf O O O O O O O O O O O O Hf Hf O Hf Hf O O O Hf O O Hf O O O O O Hf O O O O O O Hf O O Hf O O O O Hf O O O O Rb O Ga Rb Ga Rb Rb Rb Rb O", "tags": "00000010100110011001011100111000000101111111001101010010101110101011111111121122221111221121212211222221111222121122121111112121212212212211222211111111111111", "positions_angstrom": [[5.554, 1.892, 6.177], [6.562, 4.452, 5.669], [10.26, 9.547, 7.614], [0.335, 1.472, 8.733], [4.855, 10.169, 7.542], [3.696, 0.195, 5.201], [9.432, 4.581, 11.634], [0.95, 10.071, 5.288], [1.456, 8.722, 12.49], [6.982, 8.707, 7.642], [5.445, 3.518, 6.471], [3.49, 7.58, 13.193], [4.793, 1.409, 11.222], [2.313, 3.588, 6.105], [0.058, 5.784, 7.88], [3.505, 7.168, 9.519], [2.188, 5.708, 12.287], [0.138, 5.9, 6.266], [1.889, 1.726, 8.337], [4.323, 8.266, 12.04], [4.656, 7.613, 8.447], [2.025, 7.088, 8.875], [1.741, 7.15, 13.089], [8.009, 3.704, 9.52], [2.177, 0.62, 5.661], [10.296, 10.442, 8.943], [7.155, 3.164, 12.002], [2.12, 0.759, 11.893], [9.257, 2.054, 11.168], [8.821, 9.131, 5.584], [3.919, 3.954, 6.013], [5.776, 3.847, 8.061], [0.394, 7.495, 5.916], [2.238, 0.575, 7.269], [6.264, 9.827, 5.401], [5.718, 0.052, 11.245], [7.304, 8.705, 6.029], [3.191, 1.748, 11.106], [0.78, 6.101, 9.252], [0.039, 6.718, 12.863], [8.858, 10.45, 9.688], [6.444, 5.598, 10.136], [3.453, 8.32, 10.659], [2.616, 4.847, 11.009], [7.601, 5.665, 6.111], [6.919, 4.729, 8.865], [8.788, 0.518, 11.213], [4.892, 9.753, 12.415], [7.612, 5.646, 7.734], [3.77, 5.696, 10.203], [9.173, 5.46, 5.665], [9.971, 10.364, 12.145], [2.057, 3.175, 7.652], [10.387, 9.056, 6.072], [0.862, 9.797, 10.029], [5.102, 0.3, 6.057], [6.561, 6.244, 11.628], [5.566, 8.991, 8.407], [1.375, 4.757, 9.963], [1.015, 9.998, 11.639], [8.431, 3.432, 11.075], [7.103, 7.134, 5.574], [5.716, 7.591, 11.613], [1.957, 2.213, 5.239], [9.602, 6.206, 11.683], [1.336, 4.87, 5.755], [5.785, 9.718, 9.857], [8.085, 6.739, 11.916], [5.933, 5.399, 12.852], [10.192, 6.745, 10.258], [2.903, 1.602, 9.546], [7.258, 0.301, 11.75], [3.648, 3.654, 18.353], [0.254, 9.047, 16.085], [7.112, 7.643, 19.929], [0.126, 7.924, 22.032], [8.787, 7.61, 17.919], [1.803, 7.498, 17.759], [7.125, 6.558, 23.507], [8.876, 5.258, 23.136], [3.628, 2.674, 22.034], [3.628, 6.555, 23.504], [8.908, 6.217, 19.396], [5.379, 2.376, 17.894], [0.132, 3.589, 17.926], [7.134, 8.926, 18.399], [5.374, 10.507, 23.134], [5.378, 5.262, 23.134], [8.692, 2.34, 17.892], [5.397, 1.024, 19.429], [5.374, 9.035, 21.742], [1.88, 10.023, 18.019], [0.125, 2.673, 22.036], [0.14, 7.642, 19.823], [0.124, 9.364, 23.557], [7.123, 1.305, 23.511], [3.716, 8.98, 18.175], [8.868, 1.042, 19.425], [8.873, 10.509, 23.134], [1.876, 3.784, 21.75], [8.876, 3.785, 21.748], [7.122, 9.364, 23.554], [3.629, 4.115, 23.561], [2.058, 2.28, 17.905], [0.049, 10.389, 19.628], [3.612, 7.653, 19.785], [3.48, 8.933, 16.098], [3.622, 1.305, 23.506], [8.876, 9.034, 21.744], [1.875, 9.036, 21.744], [0.118, 2.386, 19.764], [7.125, 7.923, 22.029], [1.852, 6.221, 19.357], [8.755, 10.123, 17.833], [3.624, 7.923, 22.03], [1.877, 5.258, 23.136], [7.096, 2.431, 19.911], [0.126, 6.554, 23.505], [3.628, 5.126, 19.728], [5.362, 6.268, 19.42], [0.138, 5.134, 19.47], [2.013, 4.794, 17.772], [0.022, 8.959, 18.158], [5.483, 7.622, 17.905], [7.126, 4.116, 23.561], [8.763, 4.845, 17.795], [8.873, 6.506, 21.549], [3.666, 2.418, 19.93], [7.126, 2.672, 22.036], [7.108, 5.137, 19.714], [0.125, 4.112, 23.564], [1.868, 1.257, 21.55], [5.356, 4.865, 17.828], [1.876, 6.508, 21.55], [8.871, 1.256, 21.551], [1.856, 0.982, 19.442], [3.625, 9.363, 23.558], [5.373, 1.257, 21.55], [7.104, 3.688, 18.322], [3.696, 10.424, 19.639], [0.122, 1.304, 23.508], [5.377, 6.507, 21.547], [5.378, 3.786, 21.747], [1.874, 10.51, 23.135], [0.11, 3.262, 16.037], [3.048, 3.342, 11.502], [1.692, 6.838, 14.698], [5.485, 10.117, 17.84], [9.451, 6.236, 15.452], [4.788, 2.865, 14.225], [1.836, 8.145, 15.962], [1.908, 0.868, 15.564], [5.768, 3.598, 13.032], [4.841, 6.434, 15.438], [5.324, 0.385, 15.188], [2.2, 4.112, 14.659], [9.039, 1.089, 15.453], [7.124, 10.384, 19.784]]}, "run_times": ["melt and quench of 2 cells with the learned potential PET-MAD, 64 runs (158 atoms): 2,617 to 5,335 s each on 4 vCPUs (AMD EPYC, Intel Xeon).", "r²SCAN relaxation, 125 runs (158 atoms): 124 to 1,173 s each on 16 vCPUs (AMD EPYC, Intel Xeon).", "HSE06 single point, 4 runs (158 atoms): 615 to 832 s each on 16 vCPUs (Intel Xeon)."]}